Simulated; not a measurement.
{"formula": "C9H15NO4", "space_group": "P-1", "property": "orbital make-up of the electronic states", "method": {"name": "r²SCAN+rVV10, with Löwdin's projections of the states", "program": "our DFT code", "known_error": "In our tests on 61 crystals, our DFT code and VASP agreed within 0.05 eV on a centre and 1 point on a share nine times in ten, but another choice of orbitals often changes a share by 10 to 60% of itself, and typically moves a centre by 0.1 eV, or by 0.3 for an early metal's d and 0.7 for a metal's p."}, "notes": ["Our DFT code projects the states on free atoms' orbitals, made orthogonal by Löwdin's method, and our own script averages over energy, so counts and shares are approximate.", "A shell's centre is the mean energy of the middle 80% of its filled states, over all its element's atoms, and its marks are the means around their 10% and 90% points. Its count includes its share of the bonds, so a formally empty shell has one too.", "Energies are from the valence-band top, and states are counted down to −12 eV. A shell may have gaps between its marks, so its centre is a mean and needn't be a level. Weight in a distant band can pull a mark far out, and the centre too.", "The shares of the highest filled and the lowest empty state are means over any states that are degenerate with them. Those within 0.3 eV can differ, since a flatter band nearby can outweigh that state.", "The rest of the states lies in shells that aren't named, such as most elements' outer s, or in no orbital, as between the atoms.", "The remaining notes are on the crystal's structure and ground state.", "In a crystal of molecules, the gap in r²SCAN+rVV10 was typically 35 to 45% narrower than by G₀W₀ in our tests."], "caution": "Some of these results are doubtful; see the notes after them.", "values": {"filled_shells": {"C 2p": {"electrons_per_atom": 2.7, "centre_eV": -5.54, "lower_mark_eV": -9.1, "upper_mark_eV": -2.7}, "H 1s": {"electrons_per_atom": 0.6, "centre_eV": -5.49, "lower_mark_eV": -9.8, "upper_mark_eV": -3.9}, "O 2p": {"electrons_per_atom": 4.6, "centre_eV": -3.95, "lower_mark_eV": -9.0, "upper_mark_eV": -1.1}, "N 2p": {"electrons_per_atom": 3.0, "centre_eV": -7.17, "lower_mark_eV": -10.8, "upper_mark_eV": -4.1}}, "shares_within_0.3_eV_of_the_valence_band_top_percent": {"C 2p": 58, "O 2p": 35, "H 1s": 3, "N 2p": 2, "the rest": 2}, "shares_within_0.3_eV_of_the_conduction_band_bottom_percent": {"C 2p": 58, "O 2p": 34, "H 1s": 2, "the rest": 6}, "shares_of_the_highest_filled_state_percent": {"C 2p": 57, "O 2p": 37, "H 1s": 2, "N 2p": 2, "the rest": 2}, "shares_of_the_lowest_empty_state_percent": {"C 2p": 57, "O 2p": 32, "H 1s": 4, "the rest": 7}}, "structure": {"cell": {"a": 6.215, "b": 8.517, "c": 9.077, "alpha": 100.28, "beta": 100.17, "gamma": 92.9}, "sites": [["C", "2i", 0.0207, 0.3441, 0.2921], ["C", "2i", 0.0999, 0.2231, 0.3705], ["C", "2i", 0.1207, 0.6946, 0.8505], ["C", "2i", 0.1056, 0.5139, 0.3481], ["C", "2i", 0.2004, 0.9498, 0.7892], ["C", "2i", 0.2328, 0.1207, 0.8752], ["C", "2i", 0.2896, 0.7533, 0.2881], ["C", "2i", 0.3756, 0.9079, 0.6953], ["C", "2i", 0.4293, 0.4931, 0.2195], ["H", "2i", -0.0251, 0.5938, 0.3596], ["H", "2i", 0.1014, 0.1444, 0.9393], ["H", "2i", 0.1289, 0.5593, 0.1351], ["H", "2i", 0.1491, 0.8113, 0.3212], ["H", "2i", 0.2317, 0.2015, 0.7943], ["H", "2i", 0.2173, 0.5288, 0.4577], ["H", "2i", 0.352, 0.7826, 0.6388], ["H", "2i", 0.367, 0.9827, 0.609], ["H", "2i", 0.3909, 0.1402, 0.9532], ["H", "2i", 0.3326, 0.797, 0.1908], ["H", "2i", 0.3818, 0.3652, 0.1852], ["H", "2i", 0.4282, 0.7737, 0.3829], ["H", "2i", 0.5377, 0.9297, 0.7685], ["H", "2i", 0.4539, 0.4804, 0.6728], ["H", "2i", 0.4995, 0.5365, 0.1314], ["O", "2i", 0.0111, 0.0691, 0.3075], ["O", "2i", 0.1687, 0.5987, 0.937], ["O", "2i", 0.2054, 0.85, 0.9026], ["O", "2i", 0.2436, 0.2403, 0.4857], ["N", "2i", 0.2315, 0.5781, 0.2403]], "relaxed_in": "r²SCAN+rVV10", "starting_structure": "a measured one from the Crystallography Open Database"}, "ground_state": {"method": "r²SCAN+rVV10", "program": "our DFT code", "energy_above_hull_meV_per_atom": 152, "magnetic_order": "none"}, "notes_on_the_results": {"notes": ["What a shell has below the lowest energy that is counted, as in the 2s bands of N, O and F, is left out, so its count can be short. That limit may run through a band here, so the marks and centres of N 2p may depend on it.", "The remaining notes are on the crystal's structure and ground state.", "Its volume ends 9% smaller and its cell's a ends 8% shorter than in the measured structure from which it began. The calculation leaves out thermal and zero-point expansion."]}, "run_times": {"this_property": ["Our DFT code, r²SCAN+rVV10 single point with density of states (58 atoms, 36 k-points, 441-point k-mesh for the density of states): 3.4 min on 16 vCPUs (Intel Xeon)."]}}